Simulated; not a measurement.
{"stack_from_the_bottom_up": "Rh(111) | about 7.5 O atoms per nm² | Rh(111)", "subject": "The electrical resistance and the adhesion of a join that holds foreign atoms, such as an etch, a precursor or the air leaves, as at the floor of a via in a chip's wiring.", "series": ["Conductors on both sides of about 7.5 O atoms per nm² (what changes is the conductor)", "Rh(111) | about 7.5 O atoms per nm² | another conductor (what changes is that conductor, and with it the match of the lattices)", "O between two crystals of Rh(111) (what changes is its amount)", "About 7.5 foreign atoms per nm² between two crystals of Rh(111) (what changes is their element)"], "method": {"structure": "Plane-wave PAW r²SCAN in our DFT code, at 0 K, with a smooth cutoff centred on 540 eV and no spin–orbit coupling. The slab has 93 atoms and 56 Å², with vacuum beyond it and a dipole correction. Its crystals share one plane lattice, at which each bulk was relaxed along the normal. Each lead's outer planes keep that bulk's spacing, and the upper ones move as one block. The rest was relaxed with 16 k-points in the plane and 0.2 eV of Gaussian smearing, without spin.", "search": "The learned potentials PET-MAD-XS and PET-MAD proposed forms, in 1,800 relaxations and short anneals. Those varied each crystal's translation and twin, the foreign atoms' places, and the number of each lead's atoms at its face (by whole formula units), which come from or go to its bulk. The first, independent searches ended 0.00, 0.12, 0.25 and 0.25 J/m² over PET-MAD's lowest, and others went on from their forms, so a lower one may well exist. r²SCAN relaxed 13 forms, and a further search followed. It started from the given form of the same residue in Ir, scaled and with this conductor's atoms. Searches like the first went on from there, for 360 relaxations and anneals. r²SCAN relaxed 9 new forms, and the lowest of all that kept both leads' crystals whole is given. The first searches missed it, so a lower one may well exist. The faces, their orientation and the repeat were chosen, and the foreign atoms were kept at the join and from forming a gas's molecules, so their loss wasn't tried.", "resistance": "Landauer transmission at zero bias between two semi-infinite perfect crystals, from plane-wave PAW DFT in our DFT code, in r²SCAN, PBEsol and LAK (the meta-GGA of Lebeda, Aschebrock and Kümmel), all on one structure. The junction's potential comes from a slab of 183 atoms, with about 15 Å or more of each crystal, k-points that span 38 Å or more, a Gaussian smearing of 0.1 eV and no search for lower electronic states. Each crystal's potential comes from a bulk run of its own. The plane waves fade out smoothly around 540 eV in r²SCAN, 510 eV in PBEsol and 570 eV in LAK. The conductance per area, G, is averaged over the electrons' energies at 300 K, with the atoms at rest, and is summed over 100 inequivalent k-points in r²SCAN, on a fixed mesh of 14×14. With G₁ and G₂ the perfect crystals' ballistic conductances, the specific resistance is 1/G − (1/G₁ + 1/G₂)/2, a formula that takes the arriving electrons' directions to be randomised. 1 fΩ m² is 10⁻¹⁵ Ω m².", "adhesion": "The work of separation is the least that was found for a cut at the join, with the foreign atoms free to take any place on either face, so a fast crack may need more. The leads' atoms only relax after each such move, though that can rebuild a face. None comes from or goes to the bulk on parting, so the faces keep any vacancies of the join. The potentials relaxed 872 partings, and r²SCAN their best 6. Those came from two independent searches, whose works differed by 0.01 J/m² (0.6%). They tried other places for the foreign atoms only in cuts that ran among them or within about a plane of the nearest, though then from any depth, and only relaxed the other cuts. Each half keeps the stack's plane lattice, and was shaken and relaxed by r²SCAN, with no other search for reconstructions. The energies are single points with 28 k-points and 0.15 eV of smearing, extrapolated to none, each with a search for lower electronic states, which tries other magnetic orders in r²SCAN only. PBEsol and RPBE use r²SCAN's structures, scaled evenly to their own mean volume of the two leads."}, "checks_and_errors": {"resistance": "This method missed its lab check. On sharp joins of 27 pairs of elemental metals, the main method differed from the resistances measured in cold, mostly sputtered multilayers by a factor of 1.8 on average, with 16 too high, and several off by over threefold. A magnet counted by a quarter of the sum of its two spins' resistances. Without the 4 pairs that mix most in those samples the mean factor was 1.6. Where two pairs' measurements differ by over 75%, it ordered them rightly 83% of the time. Through a layer of h-BN it was many orders of magnitude under the one measurement, whose transferred sheet may not have been in clean contact. We found no usable measurement for a conducting liner, a residue or a compound's join. As a second code, SIESTA with TBtrans repeated 88 of our smaller junctions in PBEsol, on the same structures and by the same formula. Of those, 53 had a liner or residue, and 81 were drawn at random. It gave no result on 2 more. It hadn't finished 2 more. Our DFT code's whole resistance differed from SIESTA's by a median 1.9%, and by at most 17%.", "adhesion": "Works of adhesion missed our lab check, on 12 similar pairs, nearly all with Cu. Clean cells at 0 K differed from the measurements, most of which were made hot, by 99% of their size on average (10 too high).", "our_tests_of_these_stacks": "In 12 stacks, longer leads with refined k-points moved the resistance by under 4%, but by 9% through graphene. In eight, denser k-points moved the work by under 1%. The structure is far less sure. Nearly tied forms have differed twofold in resistance. In ten such joins a repeat of 1.6 to 2 times the area, with nearly the same amount, changed the resistance by a median 11% and by up to 33%. It changed the work by a median 11% and by up to 43%, except that the weakest join's doubled. Those changes include any misses of the searches. In 12 drawn at random, a search of twice the effort from another seed ended over 0.01 J/m² lower twice and higher twice, by up to 0.09 J/m² (about 4% of a typical work). ", "limits": "A join with foreign atoms is in the lowest form that was found with the conductors' faces free to rearrange, and not as a process would leave it. Leads of one conductor are aligned or twinned, so their clean join has no ordinary grain boundary and little or no resistance, whereas two conductors' has its own. The repeat is too small for wide islands. Semilocal functionals can make an oxide or a halide conduct too well."}, "layers_in_r²SCAN": {"lower Rh": {"crystal": "fcc", "surface_cells": 9, "principal_strains_in_the_plane_percent": [0.0, 0.0], "strain_along_the_normal_percent": 0.0}, "O": {"atoms": {"O": 4}, "atoms_per_nm2": 7.1, "range_of_their_heights_A": 2.04}, "upper Rh": {"crystal": "fcc", "surface_cells": 9, "principal_strains_in_the_plane_percent": [0.0, 0.0], "strain_along_the_normal_percent": 0.0, "least_angle_between_its_closest_rows_and_those_of_the_crystal_below_deg": 0, "orientation": "the lower lead's"}, "the_conductor's_atoms_at_the_join_beyond_two_perfect_faces": -1}, "resistance": {"by_method": {"r²SCAN": {"specific_resistance_fOhm_m2": 0.295, "conductance_per_fOhm_m2": 1.323, "perfect_crystal's_ballistic_conductance_per_fOhm_m2": 2.17, "percent_of_channels_reflected": 39.1, "change_in_the_resistance_on_every_other_k_point_percent": 1.5}, "PBEsol": {"specific_resistance_fOhm_m2": 0.287, "conductance_per_fOhm_m2": 1.336, "perfect_crystal's_ballistic_conductance_per_fOhm_m2": 2.17, "percent_of_channels_reflected": 38.3, "change_in_the_resistance_on_every_other_k_point_percent": 0.7}, "LAK": {"specific_resistance_fOhm_m2": 0.305, "conductance_per_fOhm_m2": 1.323, "perfect_crystal's_ballistic_conductance_per_fOhm_m2": 2.22, "percent_of_channels_reflected": 40.3, "change_in_the_resistance_on_every_other_k_point_percent": 1.1}}, "range_across_methods_as_percent_of_their_mean": 6.1, "what_it_adds_to_a_via_of_10_by_10_nm_in_r²SCAN_ohm": 2.95}, "adhesion": {"the weakest cut": {"work_of_separation_J_m2": {"r²SCAN": 2.35, "PBEsol": 2.51, "RPBE": 1.49}, "O_atoms_on_each_half": {"lower": 2, "upper": 2}, "outer_layers_of_each_relaxed_half_ending_at_its_face": {"lower": "9 Rh / 9 Rh / 2 O", "upper": "9 Rh / 8 Rh / 2 O"}, "work_functions_of_the_parted_faces_in_r²SCAN_eV": {"lower half": 5.68, "upper half": 5.52}}}, "other_low_forms": [{"upper_lead's_orientation": "turned by 180° about the normal from the given form's", "r²SCAN_energy_over_the_given_form_J_m2": 0.067, "r²SCAN_specific_resistance_fOhm_m2": 0.353}, {"r²SCAN_energy_over_the_given_form_J_m2": 0.132, "the_conductor's_atoms_at_the_join_beyond_two_perfect_faces": -2, "r²SCAN_specific_resistance_fOhm_m2": 0.325}], "with_copper_for_comparison": {"Cu(111) | about 7.5 O atoms per nm² | Cu(111)": {"specific_resistance_fOhm_m2": {"r²SCAN": 1.27, "PBEsol": 1.19, "LAK": 1.32}, "work_of_separation_J_m2": {"r²SCAN": 1.55, "PBEsol": 1.49, "RPBE": 0.67}}}, "bonds_and_charges_in_r²SCAN": {"O": {"its_atoms": {"O": {"atoms": 4, "mean_bader_charge_e": -0.76, "mean_hirshfeld_moment_muB": 0.0}}, "their_neighbours": {"O-O": {"shortest_A": 2.39}, "O-Rh": {"shortest_A": 1.9, "within_2.5_A": {"for_each_atom": 3.0, "mean_A": 1.91}}}, "the_leads'_atoms_within_its_range_of_heights": {"Rh": {"atoms": 8, "mean_bader_charge_e": 0.21, "mean_hirshfeld_moment_muB": 0.01}}, "the_leads'_atoms_that_it_touches_beyond_that_range": {"Rh": {"atoms": 6, "mean_bader_charge_e": 0.26, "mean_hirshfeld_moment_muB": 0.01}}}, "the leads' deeper relaxed planes": {"lower Rh": {"Rh": {"atoms": 18, "mean_bader_charge_e": 0.0, "mean_hirshfeld_moment_muB": -0.05}}, "upper Rh": {"Rh": {"atoms": 15, "mean_bader_charge_e": -0.01, "mean_hirshfeld_moment_muB": 0.05}}}, "net_bader_charge_e_per_nm2": {"O": -5.4}}, "notes": ["The given form has 1 fewer of the conductor's atoms than two perfect faces. That takes diffusion, so a real interface needn't reach it. ", "From the bottom up, the repeat's layers of atoms around the O are 9 Rh / 9 Rh / 3 O / 8 Rh / 1 O / 9 Rh / 9 Rh, with 2.2, 1.7, 0.7, 1.3, 0.9 and 2.2 Å between their mean heights. The plane there that the fewest bonds between the leads' atoms cross has 63% as many as in the lower crystal, counting a bond as fading from 2.77 to 3.09 Å.", "r²SCAN found moments of up to 0.4 μB in the stack, 0.5 μB in the lower half and 0.5 μB in the upper half, counting the slab's far faces. The other methods' single points lost them, so those moments may be an artefact of r²SCAN."], "structure": {"about": "The relaxed slab. Its first 18 atoms and its next 18 are perfect crystal, which the lower and the upper lead continue.", "cell_A": [[8.0627, 0.0, 0.0], [-4.0313, 6.9825, 0.0], [0.0, 0.0, 34.0]], "atoms_A": [["Rh", 2.688, 3.103, 8.694], ["Rh", 1.344, 5.431, 8.694], ["Rh", 4.031, 0.776, 8.694], ["Rh", 5.375, 3.103, 8.694], ["Rh", 4.031, 5.431, 8.694], ["Rh", 6.719, 0.776, 8.694], ["Rh", 0.0, 3.103, 8.694], ["Rh", -1.344, 5.431, 8.694], ["Rh", 1.344, 0.776, 8.694], ["Rh", 1.344, 3.879, 6.5], ["Rh", 0.0, 6.207, 6.5], ["Rh", 2.688, 1.552, 6.5], ["Rh", 4.031, 3.879, 6.5], ["Rh", 2.688, 6.207, 6.5], ["Rh", 5.375, 1.552, 6.5], ["Rh", -1.344, 3.879, 6.5], ["Rh", -2.688, 6.207, 6.5], ["Rh", 0.0, 1.552, 6.5], ["Rh", 2.681, 0.001, 24.325], ["Rh", 1.337, 2.328, 24.325], ["Rh", -0.007, 4.656, 24.325], ["Rh", 5.368, 0.001, 24.325], ["Rh", 4.024, 2.328, 24.325], ["Rh", 2.681, 4.656, 24.325], ["Rh", -0.007, 0.001, 24.325], ["Rh", -1.351, 2.328, 24.325], ["Rh", -2.695, 4.656, 24.325], ["Rh", -0.007, 6.207, 26.52], ["Rh", 2.681, 1.552, 26.52], ["Rh", 1.337, 3.88, 26.52], ["Rh", 2.681, 6.207, 26.52], ["Rh", 5.368, 1.552, 26.52], ["Rh", 4.024, 3.88, 26.52], ["Rh", -2.695, 6.207, 26.52], ["Rh", -0.007, 1.552, 26.52], ["Rh", -1.351, 3.88, 26.52], ["Rh", 6.729, 0.77, 15.34], ["Rh", 5.375, 3.107, 15.098], ["Rh", 4.028, 5.448, 15.337], ["Rh", 1.328, 0.77, 15.34], ["Rh", -0.003, 3.112, 15.376], ["Rh", -1.339, 5.429, 15.376], ["Rh", 4.029, 0.775, 15.097], ["Rh", 2.682, 3.107, 15.098], ["Rh", 1.333, 5.429, 15.376], ["Rh", 5.392, 1.542, 13.029], ["Rh", 4.03, 3.903, 13.029], ["Rh", 2.684, 6.208, 13.122], ["Rh", -0.002, 1.555, 13.121], ["Rh", -1.323, 3.894, 13.066], ["Rh", -2.688, 6.208, 13.122], ["Rh", 2.667, 1.542, 13.029], ["Rh", 1.319, 3.894, 13.066], ["Rh", -0.002, 6.182, 13.065], ["Rh", 4.03, 2.328, 10.854], ["Rh", 2.68, 4.663, 10.866], ["Rh", 1.346, 6.974, 10.866], ["Rh", -1.335, 2.33, 10.866], ["Rh", -2.682, 4.663, 10.866], ["Rh", -0.001, 0.0, 10.883], ["Rh", 1.333, 2.33, 10.866], ["Rh", -0.001, 4.655, 10.836], ["Rh", -1.348, 6.974, 10.866], ["Rh", -0.005, 0.003, 17.65], ["Rh", -2.716, 4.779, 17.715], ["Rh", 1.245, 2.249, 17.716], ["Rh", 2.706, 4.779, 17.715], ["Rh", -1.466, 6.944, 17.717], ["Rh", -1.255, 2.249, 17.716], ["Rh", 1.457, 6.944, 17.717], ["Rh", -0.006, 1.556, 19.926], ["Rh", -1.327, 3.894, 19.914], ["Rh", -2.693, 6.209, 19.926], ["Rh", 2.572, 1.491, 19.96], ["Rh", 1.315, 3.894, 19.914], ["Rh", -0.006, 6.184, 19.915], ["Rh", 5.479, 1.491, 19.96], ["Rh", 4.026, 4.006, 19.96], ["Rh", 2.681, 6.209, 19.926], ["Rh", 1.335, 0.777, 22.165], ["Rh", -0.006, 3.104, 22.138], ["Rh", -1.351, 5.433, 22.138], ["Rh", 4.025, 0.775, 22.163], ["Rh", 2.678, 3.106, 22.163], ["Rh", 1.338, 5.433, 22.138], ["Rh", 6.715, 0.777, 22.165], ["Rh", 5.372, 3.106, 22.163], ["Rh", 4.025, 5.435, 22.167], ["O", 2.831, 3.02, 17.0], ["O", 5.222, 3.02, 17.0], ["O", 4.027, 0.946, 16.999], ["O", 4.026, 2.329, 19.04], ["Rh", -0.005, 4.657, 17.607]]}, "run_times": ["r²SCAN relaxation of a bulk crystal, in our DFT code (1 atoms): 5 s on 8 vCPUs (AMD EPYC).", "r²SCAN relaxation of the bulk crystals on their common plane lattice, in our DFT code (1 atoms): 7 s on 8 vCPUs (AMD EPYC).", "search for the stack's forms with the learned potentials PET-MAD-XS and PET-MAD, 9 runs (93 to 94 atoms): 832 to 2,541 s each on 16 vCPUs (AMD EPYC).", "r²SCAN relaxation of the stack, in our DFT code, 13 runs (92 to 94 atoms): 19 to 23 s each on one H200.", "r²SCAN single point of a strained bulk crystal, in our DFT code (1 atoms): 11 s on 8 vCPUs (AMD EPYC).", "r²SCAN relaxation of the stack, in our DFT code, 8 runs (92 to 93 atoms): 22 to 32 s each on one H100.", "r²SCAN single point, in our DFT code, 4 runs (46 to 93 atoms): 2,628 to 9,131 s each on 16 vCPUs (AMD EPYC, AMD EPYC 9755, Intel Xeon, Intel Xeon 6975P-C).", "r²SCAN single point, in our DFT code, 3 runs (92 to 93 atoms): 110 to 126 s each on one H200.", "search for the weakest cut with the learned potentials PET-MAD-XS and PET-MAD, 2 runs (93 atoms): 112 to 140 s each on 16 vCPUs (AMD EPYC).", "r²SCAN relaxation of one of the parted halves, in our DFT code, 8 runs (46 to 56 atoms): 11 to 13 s each on one H100.", "r²SCAN relaxation of one of the parted halves, in our DFT code, 4 runs (37 to 38 atoms): 97 to 123 s each on 16 vCPUs (AMD EPYC 9755, Intel Xeon 6975P-C).", "PBEsol relaxation of a bulk crystal, in our DFT code (1 atoms): 4 s on 16 vCPUs (AMD EPYC).", "PBEsol single point, in our DFT code, 2 runs (46 to 47 atoms): 280 to 344 s each on 16 vCPUs (AMD EPYC 9755, Intel Xeon 6975P-C).", "RPBE relaxation of a bulk crystal, in our DFT code (1 atoms): 6 s on 16 vCPUs (AMD EPYC).", "RPBE single point, in our DFT code, 2 runs (46 to 47 atoms): 250 to 782 s each on 16 vCPUs (AMD EPYC, Intel Xeon 6975P-C).", "PBEsol single point, in our DFT code (93 atoms): 24 s on one H100.", "RPBE single point, in our DFT code (93 atoms): 44 s on one H100.", "r²SCAN transmission in our DFT code, 2 runs (183 atoms): 102 to 103 s each on one H100.", "PBEsol transmission in our DFT code (183 atoms): 96 s on one H100.", "LAK transmission in our DFT code (183 atoms): 115 s on one H100.", "r²SCAN transmission in our DFT code (182 atoms): 100 s on one H200.", "PBEsol single point, in our DFT code (92 atoms): 23 s on one H200.", "RPBE single point, in our DFT code (92 atoms): 31 s on one H200.", "PBEsol single point of a strained bulk crystal, in our DFT code (1 atoms): 11 s on 16 vCPUs (AMD EPYC).", "RPBE single point of a strained bulk crystal, in our DFT code (1 atoms): 17 s on 16 vCPUs (AMD EPYC).", "PBEsol transmission in our DFT code (182 atoms): 87 s on one H200.", "LAK transmission in our DFT code (182 atoms): 115 s on one H200."]}